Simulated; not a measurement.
{"formula": "RhIr2O6", "space_group": "P321", "property": "plasma frequency and Fermi velocity", "method": {"name": "r²SCAN", "program": "The DFT code and BoltzTraP2 26.3.1", "known_error": "In our tests on 28 metals, its plasma frequencies missed the measured ones by 13% in the median and were mostly too high, most of all in the magnets Fe and FeSn, at 1.7 and 2.6 times the measured."}, "notes": ["BoltzTraP2 interpolated the bands from 119 irreducible k-points. The sums over the Fermi surface are at 300 K, without spin–orbit coupling. The plasma frequency is Drude's, unscreened. All electrons are taken to have one mean free path λ, which isn't calculated. Correlations that make electrons heavier are left out.", "These are the figures of the magnetic order that is given, and can change much with that order.", "The remaining notes are on the crystal's structure and ground state.", "Without a U, r²SCAN can turn an insulating oxide or halide with moments into a metal.", "r²SCAN can give a metal moments that are too large, or that the real one lacks, and can choose the wrong order."], "structure": {"cell": {"a": 8.73, "c": 4.241}, "sites": [["Rh", "1a", 0, 0, 0], ["Rh", "2d", "1/3", "2/3", 0.4941], ["Ir", "3e", 0.3499, 0, 0], ["Ir", "3f", 0.6839, 0, 0.5], ["O", "6g", 0.1029, 0.2232, 0.2374], ["O", "6g", 0.1117, 0.5756, 0.247], ["O", "6g", 0.2131, 0.4435, 0.7364]], "relaxed_in": "r²SCAN", "starting_structure": "a calculated one from the Alexandria database"}, "values": {"plasma_frequency_eV": 1.26, "rms_fermi_velocity_1e5_m_per_s": 1.17, "resistivity_times_mean_free_path_1e-16_ohm_m2": 39.3, "lowest_plasma_frequency_eV": 1.05, "highest_plasma_frequency_eV": 1.59, "resistivity_times_mean_free_path_along_best_axis_1e-16_ohm_m2": 25.8, "resistivity_times_mean_free_path_along_worst_axis_1e-16_ohm_m2": 53.4, "spin_polarisation_of_current_percent": 5}, "ground_state": {"method": "r²SCAN", "program": "dft", "energy_above_hull_meV_per_atom": 93, "magnetic_order": "ferromagnetic"}, "notes_on_the_results": {"notes": ["The plasma frequency is 1.05 eV in the ab plane and 1.59 along c, with a root mean square of 1.26.", "The resistivity times λ is 53.4 × 10⁻¹⁶ Ω m² in the ab plane and 25.8 along c, with a harmonic mean of 39.3.", "The mean plasma frequency is 0.91 eV for the majority spin and 0.86 eV for the minority spin, which add in squares. In these sums the two spins have 0.23 and 0.23 states per eV and atom, with root-mean-square velocities of 1.19 and 1.15 × 10⁵ m/s. With one relaxation time, the current's spin polarisation is 5%, in favour of the majority spin.", "The remaining notes are on the crystal's structure and ground state.", "Spin–orbit coupling takes the ground state's largest spin moment from 0.24 to 0.13 μB."]}, "run_times": {"this_property": ["r²SCAN single point with band energies, 3 runs (27 atoms, 360 k-points, spin-polarised): from 63 s (bands at 41 k-points) to 6.4 min (bands at 320 k-points) on 16 vCPUs (Intel Xeon), summing to 9.6 min.", "BoltzTraP2, band interpolation and Boltzmann transport, 2 runs (27 atoms, 21 bands): 6 s (41 irreducible k-points) and 6 s (119 irreducible k-points) on 4 vCPUs (Intel Xeon).", "Together these used 2.6 vCPU-hours."]}}